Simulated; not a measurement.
{"formula": "MgB9N", "space_group": "R-3m", "property": "barrier to an ion's migration", "of": {"ion": "Mg", "charge": 2, "mechanism": "vacancy", "path": "the easiest"}, "method": {"name": "r²SCAN in a supercell, on paths from nudged elastic bands in the learned potential PET-MAD", "program": "The DFT code, with UPET 0.3.1 and ASE 3.30 for the paths", "known_error": "For doubly charged ions in crystals without moments we have compared only four barriers with measurements, which plain r²SCAN missed by 0.1 to 0.3 eV, three of them too low."}, "notes": ["The barrier is the least energy, above the lowest form of one isolated vacancy, at which the hops that were found join into an endless path. The energy to make the vacancy, its binding to other defects, and zero-point motion are left out.", "The supercell has 88 atoms and repeats every 9.2 Å, with the crystal's lattice held. The vacancy is made by removing Mg²⁺, against a uniform background charge, so no polaron goes with it.", "The potential's own values and the size corrections come from structures that the learned potential PET-MAD relaxed and DFT didn't. The potential was trained on r²SCAN, and has no notion of charge.", "Each energy has its own size correction, for the strain between the defect and its periodic copies, which the potential finds in a cell of 176 atoms. By a sum over point charges, the charge's interaction with its copies makes the barrier too high by about 1.1 eV divided by the static permittivity, which wasn't calculated.", "The search follows a limited number of forms and hops, and can miss a lower path.", "Fixed settings of the search for hops, unless a run says otherwise: BFGS relaxes the defect's forms to 0.015 eV/Å or for 150 steps, whichever comes first. A band starts with 5 to 9 images between its ends, and has springs of 1 eV/Å² and the improved tangent. FIRE moves it to 0.3 eV/Å or for 25 steps, and then, with its top image climbing and looser limits for the others, to 0.04 eV/Å or for 80 steps. A band that passes a resting place is split there. A top image that hasn't settled is then moved on its own, by BFGS. A hop is given up if its ends relax to other places, if over 0.12 eV/Å is left on its top image, or if an atom jumps over 2.2 Å between images. In a larger cell BFGS relaxes each form and saddle to 0.01 eV/Å or for 110 steps, with a saddle kept from moving along its band. Any band still running 120 minutes into the search is stopped, and so is any relaxation at 180 minutes.", "Fixed settings of DFT's correction of a hop: it takes up to 10 quasi-Newton steps, which start from the potential's force constants and move no atom over 0.2 Å. They end once the next is predicted to change the energy by under 0.02 eV, or 0.06 after the last that is allowed, and that change is added. A saddle whose first forces reach 0.15 eV/Å (rms) is also tested by a step off it, if any step is left.", "The remaining notes are on the crystal's structure and ground state.", "The gap in r²SCAN is typically 20 to 30% too narrow, by our tests."], "structure": {"cell": {"a": 5.478, "c": 19.987}, "sites": [["Mg", "6c", 0, 0, 0.1959], ["B", "18h", 0.1059, 0.8941, 0.5362], ["B", "18h", 0.1078, 0.8922, 0.0676], ["B", "18h", 0.1562, 0.8438, 0.6827], ["N", "6c", 0, 0, 0.3004]], "relaxed_in": "r²SCAN", "starting_structure": "a measured one from the Crystallography Open Database"}, "values": {"barrier_eV": 1.1, "path_crosses_the_crystal": "in the ab plane", "hops_calculated_in_DFT": [{"between": "two Mg sites", "length_Å": 3.37, "saddle_above_the_lowest_form_eV": 1.1}], "neighbours_of_the_moving_ion": {"at_the_limiting_saddle": "8 B at 2.17 to 2.41 Å, 6 more B at 3.01 to 3.07 Å and 2 N at 3.14 Å", "nearest_other_atom_there": "B at 3.27 Å", "nearest_B_there_had_they_not_moved": "2.06 to 2.42 Å", "nearest_B_when_it_is_on_its_lattice_site": "15 at 2.52 to 2.84 Å"}, "size_correction_in_the_barrier_eV": -0.03, "by_the_learned_potential_alone": {"barrier_eV": 1.33, "energies_along_the_limiting_hop_without_size_correction_eV": [0.0, 0.23, 0.96, 1.36, 0.98, 0.25, 0.01], "limiting_hop_bows_by_Å": 0.1}}, "ground_state": {"method": "r²SCAN", "program": "dft", "energy_above_hull_meV_per_atom": 0, "magnetic_order": "none"}, "notes_on_the_results": {"notes": ["On the potential's vacancy and saddle, r²SCAN found forces of 0.22 eV/Å (rms). Relaxing them in r²SCAN moved atoms by up to 0.06 Å. That took 1 step for the vacancy and 1 step for the saddle.", "No barrier is given for all three directions, since Mg's sites don't join up in all three directions by hops of up to 6.3 Å, the longest that the search follows.", "In the supercell the potential has 1.36 eV for the saddle that limits its own easiest path, and on the same structures, with no atom moved, a second potential, PET-OMat, has 1.09 eV."]}, "run_times": {"this_property": ["The learned potential PET-MAD, relaxations and nudged elastic bands for a vacancy's hops (87 atoms, at least 1 path, minima and saddles relaxed again with 175 atoms): 74 s on 16 vCPUs (Intel Xeon).", "The learned potential PET-MAD, finite-difference Hessian to precondition DFT's steps, 2 runs (87 atoms): 69 to 84 s each on 4 vCPUs (AMD EPYC).", "r²SCAN single point, 5 runs (87 atoms, 1 k-point, charged cell): 9 to 18 s each on 4 vCPUs (AMD EPYC), summing to 67 s.", "Together these used 34 vCPU-minutes."]}}